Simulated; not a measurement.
{"material": "amorphous InGaZnO₄", "defect": "Ir in place of In", "method": "These results are calculated by density functional theory, in the hybrid HSE06 unless a key names another functional. The film is modelled by 6 periodic cells, with no surface, which were chosen from 8 for a low energy and a wide gap. First the learned potential PET-MAD-S 1.6 quenched them from the melt at about 60 K/ps, with springs to keep hot anions from pairing. r²SCAN then aged each by keeping whichever of over 100 local disturbances lowered it, and r²SCAN+rVV10 relaxed it to zero stress. Plain r²SCAN then relaxed its atoms once more. Each site is a random In atom of a cell. The film only relaxes about the defect, and isn't melted or annealed with it, so an impurity that was there during growth may be bonded otherwise. Our plane-wave PAW DFT code relaxed each charge at fixed volume and spin, first in r²SCAN (500 eV) from distorted starts and from the neighbouring charges' structures, and then in HSE06 (450 eV) from the best of those, at the k-point (¼, ¼, ¼), with Γ too for the band edges. Spin–orbit coupling and zero-point motion are left out. Charged cells have Kumagai and Oba's correction, and vertical levels that of Gake et al., both in our own code, with the film's dielectric constants from perturbation theory in r²SCAN, at Γ in one to three of its cells.", "known_error": "In our tests, mostly on vacancies, H and main-group guests in oxides and nitrides, a site's thermodynamic level in HSE06 moved by 0.05 eV in VASP at the same structures (root mean square), by 0.2 in a cell four times as large, and by 0.2 with 60% more starts, which moved a mean of six sites by 0.1. Most hardly moved, and a few by 1 eV or more. Those starts moved HSE06's vertical levels by 0.4 eV, and formation energies in both HSE06 and r²SCAN by 0.2, apart from two sites in Si₃N₄. Where we compared them, HSE06's gaps of such cells lay from about 1.5 eV under measured ones (SiO₂ and AlN) to about 1 over (Nb₂O₅), so whether a level near an edge is in a real film's gap isn't settled.", "check_against_measurements": "In HSE06, eleven vertical levels in amorphous oxides were 0.9 eV from measured absorption, photoemission and detrapping energies (root mean square), which misses our bar of 0.6, though an absorption also has the attraction that these leave out. The error in a change was 1.2 eV, against 2.1 for predicting none. HSE06's thermodynamic levels in two silicate glasses failed against redox potentials in melts: under 80% of pairs were in order, and changes were worse than predicting none. A melt compensates each charge and these cells don't, and the errors follow the defect's charge, by about 1 eV for each unit.", "definitions": "A level is the Fermi level at which two relaxed charges are equal in energy, whatever barrier lies between them. A vertical level keeps the atoms of its first charge, and has no attraction between electron and hole. Each method's edges are its own highest filled and lowest empty levels of the same cell with nothing added. They can be tail states, and they and the film's own traps can lie on the miscoordinated atoms that a fast quench leaves. U is the level at which a charge gains an electron less that at which it loses one. It is given only at sites where every carrier is on or beside the defect, and the spin on the Ir changes in both steps with no bond between anions made or broken, so its mean needn't be the difference of the mean levels. A carrier counts as spread if under about half of it lies in a sphere of 15 atoms' volume. So small a cell can't hold a shallow, hydrogen-like state. A state with no unpaired electron is spin-restricted. Each method has its own state of each charge, which is the lowest that it found, except that one with a spread carrier has to be 0.7 eV lower to count, and one with a carrier trapped elsewhere 0.5 eV. Charges that weren't tried can be lower, as the film itself can trap further carriers. A bond is any contact within 0.45 Å of the covalent radii's sum that no third atom bridges at over 80°. Formation energies have the Fermi level at the method's own valence edge, and exchange atoms with fcc Ir and tetragonal In. They leave out what the glass itself gained, where undoing the defect shows a gain. If the Ir held all the change, its formal valence would be the charge plus 3. An atom's spin or share is that in its Voronoi cell.", "charges_tried": ["+2", "+1", "0", "−1", "−2"], "site": "1 of 6", "place_angstrom": [8.68, 3.73, 10.2], "bonds_of_the_In_that_was_there_in_r2scan": "O at 2.07, O at 2.10, O at 2.18, O at 2.22, O at 2.23, O at 2.43 Å", "the_host_cells_atoms_by_number_of_bonds_in_r2scan": {"Ga": {"4": 6, "5": 8, "6": 1}, "In": {"5": 6, "6": 9}, "O": {"2": 1, "3": 20, "4": 38, "5": 1}, "Zn": {"4": 11, "5": 3, "6": 1}}, "structure_before_relaxing_made_from_the_r2scan_host": {"lattice_angstrom": [[10.942, -0.154, -0.306], [-0.154, 10.827, 0.158], [-0.302, 0.157, 10.75]], "positions_angstrom": {"Ga1": [3.92, 10.62, 8.98], "Ga2": [4.67, 2.75, 1.48], "Ga3": [8.18, 0.43, 5.32], "Ga4": [5.01, 9.77, 6.33], "Ga5": [0.41, 10.18, 9.8], "Ga6": [4.98, 7.7, 8.51], "Ga7": [7.88, 6.59, 10.1], "Ga8": [2.89, 10.76, 1.01], "Ga9": [5.82, 5.01, 3.67], "Ga10": [0.45, 5.38, 10.34], "Ga11": [8.26, 3.6, 6.56], "Ga12": [8.92, 6.56, 2.73], "Ga13": [6.26, 7.88, 3.9], "Ga14": [7.44, 6.81, 6.64], "Ga15": [8.37, 9.06, 1.46], "In16": [-0.2, 1.94, 5.29], "In17": [5.55, 2.37, 5.08], "In18": [5.66, 10.84, 2.97], "In19": [5.35, 5.43, 0.11], "In20": [1.69, 7.91, 7.05], "In21": [1.86, 0.28, 6.72], "In22": [2.35, 1.67, 3.27], "In23": [3.07, 6.03, 2.58], "In24": [0.12, 4.09, 2.6], "In25": [2.75, 7.51, -0.29], "In26": [2.45, 4.02, 5.53], "In27": [0.57, 8.9, 2.4], "In28": [7.82, 9.44, 8.82], "In29": [10.15, 1.23, 0.97], "O30": [9.84, 9.07, 9.24], "O31": [10.08, 5.34, 3.38], "O32": [4.79, 6.64, 4.02], "O33": [7.09, 9.92, 10.76], "O34": [3.82, 6.34, 9.24], "O35": [3.52, 3.52, 7.54], "O36": [9.29, 3.31, 8.1], "O37": [1.39, 9.42, 11.23], "O38": [9.79, 8.13, 3.26], "O39": [4.58, 4.26, 5.17], "O40": [9.6, 5.67, 9.81], "O41": [1.33, 4.12, 9.21], "O42": [6.87, 3.57, 4.03], "O43": [8.33, 0.29, 7.45], "O44": [0.33, 1.56, 7.42], "O45": [2.93, 1.9, 1.26], "O46": [1.66, 6.07, 0.93], "O47": [4.3, 7.04, 1.15], "O48": [4.81, 9.42, 4.46], "O49": [6.53, 3.07, 7.01], "O50": [3.78, 11.0, 7.17], "O51": [2.11, 4.25, 3.4], "O52": [8.77, 2.26, 5.42], "O53": [2.21, -0.34, 2.62], "O54": [9.93, 10.03, 1.48], "O55": [2.04, 1.89, 5.3], "O56": [8.43, 5.36, 6.09], "O57": [6.29, 0.52, 5.81], "O58": [7.02, 4.96, 10.36], "O59": [2.82, 0.84, 9.75], "O60": [5.72, 6.28, 7.21], "O61": [6.14, 7.41, 10.08], "O62": [4.22, 3.69, 10.53], "O63": [6.76, 8.94, 2.45], "O64": [2.45, 5.96, 6.43], "O65": [1.06, 6.87, 9.0], "O66": [7.18, 8.17, 5.47], "O67": [4.83, 4.52, 2.15], "O68": [5.95, 9.24, 7.88], "O69": [6.26, 1.79, 1.43], "O70": [7.18, 6.3, 3.23], "O71": [4.48, 1.68, 3.42], "O72": [1.47, 9.47, 5.53], "O73": [0.13, 1.08, 10.25], "O74": [8.47, 7.42, 11.72], "O75": [7.66, 0.65, 3.5], "O76": [-0.36, 7.47, 6.56], "O77": [9.75, 10.63, 5.23], "O78": [3.97, 8.96, 9.68], "O79": [1.44, 9.65, 8.36], "O80": [11.18, 1.84, 2.84], "O81": [5.44, 1.08, 9.13], "O82": [4.58, 10.18, 1.33], "O83": [0.31, 4.06, 5.92], "O84": [2.0, 7.68, 3.3], "O85": [8.15, 7.33, 8.29], "O86": [9.11, 3.06, 1.6], "O87": [3.84, 8.24, 6.88], "O88": [8.72, 1.49, -0.64], "O89": [0.32, 3.55, 0.58], "Zn90": [0.23, 3.51, 7.78], "Zn91": [1.79, 2.4, -0.31], "Zn92": [9.68, 1.3, 8.42], "Zn93": [5.19, 4.44, 7.19], "Zn94": [7.72, 2.47, 2.73], "Zn95": [6.65, 0.99, 10.67], "Zn96": [2.66, 5.19, 8.29], "Zn97": [6.65, 1.21, 7.69], "Zn98": [10.31, 8.85, 5.02], "Zn99": [5.57, 8.6, 0.63], "Zn100": [10.29, 5.62, 5.32], "Zn101": [4.0, 2.49, 9.1], "Zn102": [2.89, 9.17, 4.14], "Zn103": [4.2, 6.64, 5.83], "Zn104": [10.15, 7.34, 8.29], "Ir105": [8.68, 3.73, 10.2]}}, "gap_in_hse06_ev": 2.77, "gap_in_r2scan_ev": 1.57, "levels": [{"charges": "+2/+1", "above_valence_edge_in_hse06_ev": 1.42, "below_conduction_edge_in_hse06_ev": 1.35, "above_valence_edge_in_r2scan_ev": 0.73}, {"charges": "+1/0", "above_valence_edge_in_hse06_ev": 2.27, "below_conduction_edge_in_hse06_ev": 0.5, "above_valence_edge_in_r2scan_ev": 1.5}, {"charges": "0/−1", "above_valence_edge_in_hse06_ev": null, "below_conduction_edge_in_hse06_ev": null, "notes_on_hse06": ["Here there is no value, as a carrier is spread over the cell at charge −1."]}, {"charges": "−1/−2", "above_valence_edge_in_hse06_ev": null, "below_conduction_edge_in_hse06_ev": null, "notes_on_hse06": ["Here there is no value, as a carrier is spread over the cell at charge −1 and −2."]}], "vertical_levels": [{"from_charge": "+2", "to_charge": "+1", "above_valence_edge_in_hse06_ev": 2.25, "below_conduction_edge_in_hse06_ev": 0.52}, {"from_charge": "+1", "to_charge": "+2", "above_valence_edge_in_hse06_ev": 0.56, "below_conduction_edge_in_hse06_ev": 2.21}, {"from_charge": "+1", "to_charge": "0", "above_valence_edge_in_hse06_ev": 3.32, "below_conduction_edge_in_hse06_ev": -0.55, "notes_on_hse06": ["Here it lies within the conduction band."]}, {"from_charge": "0", "to_charge": "+1", "above_valence_edge_in_hse06_ev": 1.33, "below_conduction_edge_in_hse06_ev": 1.44}], "u_by_charge_in_hse06_ev": {"+1": 0.85}, "states_in_hse06": [{"charge": "+2", "unpaired_electrons": 2, "carriers": "on or beside the defect", "lowest_of_the_charges_tried_at_fermi_levels": "below 1.42 eV", "formation_energy_in_r2scan_ev": 1.29, "correction_included_in_hse06_ev": 0.5, "bonds_of_the_added_Ir": "O at 1.87, O at 1.94, O at 1.95, O at 1.96, O at 2.03, O at 2.09 Å", "atoms_with_most_spin": [{"atom": "Ir105", "spin": 1.21}, {"atom": "O86", "spin": 0.19, "from_the_added_atom_angstrom": 1.9, "bonds": "Ir at 1.87, Zn at 2.01, In at 2.46 Å"}, {"atom": "O58", "spin": 0.19, "from_the_added_atom_angstrom": 1.9, "bonds": "Ga at 1.92, Ir at 1.95, In at 2.52 Å"}, {"atom": "O40", "spin": 0.11, "from_the_added_atom_angstrom": 1.9, "bonds": "Ga at 1.85, Ir at 1.94, Ga at 1.98 Å"}], "other_minima": [{"uncorrected_energy_over_this_in_hse06_ev": 0.38, "unpaired_electrons": 0}], "unpaired_electrons_tried_in_either_method": [0, 2, 4], "starts": {"HSE06": 2, "r²SCAN": 17}, "largest_force_ev_per_angstrom": 0.019, "relaxed_positions_of_atoms_that_moved_over_0.15_angstrom": {"Ga3": [8.14, 0.58, 5.16], "Ga11": [8.26, 3.56, 6.8], "Ga12": [8.91, 6.35, 2.62], "Ga15": [8.44, 8.91, 1.5], "In20": [1.7, 8.01, 6.72], "In24": [0.25, 4.22, 2.54], "In25": [2.81, 7.66, -0.46], "In27": [0.57, 8.88, 2.56], "In29": [10.32, 1.06, 1.03], "O30": [9.88, 9.14, 9.11], "O36": [9.25, 3.2, 8.42], "O38": [9.63, 8.05, 3.14], "O40": [9.54, 5.46, 9.94], "O43": [8.27, 0.35, 7.71], "O46": [1.32, 5.64, 1.28], "O47": [4.1, 7.0, 1.05], "O48": [4.97, 9.41, 4.46], "O52": [8.82, 2.29, 5.61], "O54": [10.0, 9.9, 1.43], "O56": [8.52, 5.28, 6.3], "O58": [7.15, 4.68, 10.04], "O61": [6.09, 7.2, 10.1], "O65": [0.95, 6.88, 9.22], "O66": [7.53, 8.03, 5.37], "O68": [6.08, 9.1, 7.75], "O72": [1.69, 9.63, 5.42], "O74": [8.43, 7.27, 11.64], "O75": [7.7, 0.84, 3.36], "O78": [4.14, 8.99, 9.65], "O80": [11.06, 1.95, 2.86], "O83": [0.33, 4.03, 6.07], "O86": [8.86, 3.89, 1.46], "O88": [8.65, 1.69, -0.08], "O89": [0.0, 3.18, 0.62], "Zn92": [9.79, 1.17, 8.4], "Zn94": [7.67, 2.64, 2.48], "Zn98": [9.51, 8.68, 5.01], "Zn102": [3.04, 9.24, 4.04], "Zn104": [10.22, 7.51, 8.14], "Ir105": [8.81, 3.73, 10.39]}}, {"charge": "+1", "unpaired_electrons": 1, "carriers": "on or beside the defect", "lowest_of_the_charges_tried_at_fermi_levels": "above 1.42 eV and below 2.27 eV", "formation_energy_in_r2scan_ev": 2.02, "correction_included_in_hse06_ev": 0.11, "bonds_of_the_added_Ir": "O at 1.94, O at 1.95, O at 1.95, O at 2.06, O at 2.08, O at 2.17 Å", "atoms_with_most_spin": [{"atom": "Ir105", "spin": 0.69}, {"atom": "O40", "spin": 0.1, "from_the_added_atom_angstrom": 1.9, "bonds": "Ga at 1.84, Ir at 1.95, Ga at 1.98 Å"}], "unpaired_electrons_tried_in_either_method": [1, 3, 5], "starts": {"HSE06": 1, "r²SCAN": 12}, "largest_force_ev_per_angstrom": 0.018, "relaxed_positions_of_atoms_that_moved_over_0.15_angstrom": {"Ga3": [8.14, 0.59, 5.07], "Ga11": [8.26, 3.55, 6.81], "Ga12": [8.9, 6.27, 2.58], "Ga15": [8.45, 8.9, 1.55], "In20": [1.69, 8.02, 6.74], "In24": [0.22, 4.23, 2.55], "In25": [2.84, 7.62, -0.42], "In27": [0.57, 8.85, 2.56], "In29": [10.33, 1.07, 1.07], "O31": [10.21, 5.39, 3.48], "O36": [9.24, 3.2, 8.39], "O38": [9.6, 8.04, 3.12], "O40": [9.55, 5.49, 9.9], "O43": [8.27, 0.35, 7.84], "O46": [1.33, 5.68, 1.27], "O47": [4.16, 6.97, 1.05], "O48": [4.97, 9.41, 4.47], "O52": [8.81, 2.28, 5.59], "O54": [10.02, 9.9, 1.45], "O56": [8.5, 5.27, 6.28], "O58": [7.05, 4.78, 10.07], "O65": [0.99, 6.87, 9.21], "O66": [7.53, 8.03, 5.37], "O68": [6.08, 9.13, 7.75], "O72": [1.7, 9.63, 5.43], "O74": [8.43, 7.28, 11.64], "O75": [7.72, 0.85, 3.29], "O78": [4.11, 9.0, 9.65], "O80": [11.07, 1.94, 2.9], "O83": [0.33, 4.04, 6.08], "O86": [8.91, 4.02, 1.56], "O88": [8.63, 1.75, 0.08], "O89": [0.04, 3.19, 0.65], "Zn92": [9.8, 1.2, 8.44], "Zn94": [7.68, 2.69, 2.42], "Zn98": [9.5, 8.67, 5.0], "Zn102": [3.04, 9.24, 4.04], "Zn104": [10.22, 7.48, 8.17], "Ir105": [8.82, 3.76, 10.43]}}, {"charge": "0", "unpaired_electrons": 0, "carriers": "on or beside the defect", "lowest_of_the_charges_tried_at_fermi_levels": "above 2.27 eV", "formation_energy_in_r2scan_ev": 3.52, "bonds_of_the_added_Ir": "O at 2.01, O at 2.04, O at 2.06, O at 2.08, O at 2.10, O at 2.21 Å", "unpaired_electrons_tried_in_either_method": [0, 2, 4], "starts": {"HSE06": 1, "r²SCAN": 12}, "largest_force_ev_per_angstrom": 0.011, "relaxed_positions_of_atoms_that_moved_over_0.15_angstrom": {"Ga2": [4.55, 2.84, 1.33], "Ga3": [8.14, 0.58, 5.03], "Ga11": [8.26, 3.55, 6.82], "Ga12": [8.86, 6.06, 2.45], "Ga15": [8.47, 8.88, 1.61], "In20": [1.66, 8.04, 6.81], "In24": [0.24, 4.27, 2.56], "In25": [2.85, 7.62, -0.4], "In27": [0.54, 8.85, 2.58], "In28": [7.81, 9.37, 8.98], "In29": [10.32, 1.09, 1.1], "O31": [10.29, 5.5, 3.47], "O36": [9.25, 3.21, 8.37], "O38": [9.58, 8.07, 3.11], "O42": [6.84, 3.48, 3.83], "O43": [8.25, 0.4, 8.05], "O46": [1.36, 5.72, 1.24], "O47": [4.19, 6.97, 1.05], "O48": [4.95, 9.37, 4.51], "O52": [8.79, 2.27, 5.6], "O54": [10.01, 9.92, 1.42], "O56": [8.47, 5.26, 6.25], "O58": [7.03, 4.84, 10.06], "O62": [4.1, 3.79, 10.43], "O65": [1.07, 6.87, 9.16], "O66": [7.52, 8.03, 5.36], "O68": [6.07, 9.17, 7.77], "O69": [6.0, 1.77, 1.41], "O71": [4.39, 1.4, 3.69], "O72": [1.69, 9.63, 5.46], "O74": [8.41, 7.29, 11.64], "O75": [7.68, 0.78, 3.28], "O77": [9.6, 10.58, 5.27], "O80": [11.08, 1.97, 2.93], "O82": [4.49, 10.06, 1.44], "O83": [0.32, 4.07, 6.08], "O86": [8.95, 4.24, 1.62], "O88": [8.53, 1.92, 0.51], "O89": [0.06, 3.21, 0.68], "Zn92": [9.83, 1.25, 8.43], "Zn94": [7.69, 2.63, 2.31], "Zn98": [9.5, 8.65, 4.99], "Zn102": [3.02, 9.28, 4.05], "Ir105": [8.84, 3.85, 10.45]}}, {"charge": "−1", "unpaired_electrons": 1, "carriers": "some spread over the cell", "bonds_of_the_added_Ir": "O at 2.01, O at 2.04, O at 2.05, O at 2.08, O at 2.10, O at 2.20 Å", "atoms_with_most_spin": [{"atom": "In27", "spin": 0.03, "from_the_added_atom_angstrom": 6.1, "bonds": "O at 2.06, O at 2.09, O at 2.18, O at 2.23, O at 2.43 Å"}], "unpaired_electrons_tried_in_either_method": [1, 3], "starts": {"HSE06": 2, "r²SCAN": 10}, "largest_force_ev_per_angstrom": 0.008, "relaxed_positions_of_atoms_that_moved_over_0.15_angstrom": {"Ga2": [4.55, 2.83, 1.34], "Ga3": [8.14, 0.57, 5.03], "Ga11": [8.26, 3.55, 6.82], "Ga12": [8.86, 6.06, 2.46], "Ga15": [8.46, 8.88, 1.61], "In20": [1.66, 8.04, 6.81], "In24": [0.24, 4.26, 2.56], "In25": [2.84, 7.62, -0.39], "In27": [0.54, 8.83, 2.57], "In28": [7.81, 9.37, 8.98], "In29": [10.32, 1.09, 1.1], "O31": [10.29, 5.5, 3.48], "O36": [9.25, 3.21, 8.38], "O38": [9.57, 8.06, 3.11], "O42": [6.85, 3.47, 3.84], "O43": [8.24, 0.41, 8.08], "O46": [1.36, 5.73, 1.24], "O47": [4.2, 6.97, 1.06], "O48": [4.95, 9.37, 4.5], "O52": [8.78, 2.26, 5.6], "O54": [10.01, 9.91, 1.43], "O56": [8.47, 5.26, 6.24], "O58": [7.03, 4.83, 10.05], "O62": [4.11, 3.78, 10.44], "O65": [1.06, 6.87, 9.16], "O66": [7.51, 8.03, 5.36], "O68": [6.08, 9.17, 7.77], "O69": [6.01, 1.77, 1.41], "O71": [4.39, 1.41, 3.68], "O72": [1.68, 9.63, 5.47], "O74": [8.41, 7.28, 11.63], "O75": [7.69, 0.77, 3.27], "O77": [9.6, 10.57, 5.28], "O80": [11.07, 1.97, 2.94], "O82": [4.49, 10.06, 1.43], "O83": [0.31, 4.07, 6.08], "O86": [8.95, 4.25, 1.62], "O88": [8.53, 1.92, 0.5], "O89": [0.06, 3.22, 0.68], "Zn94": [7.7, 2.63, 2.3], "Zn98": [9.49, 8.65, 4.99], "Zn102": [3.02, 9.28, 4.06], "Ir105": [8.84, 3.85, 10.44]}}, {"charge": "−2", "unpaired_electrons": 0, "carriers": "some spread over the cell", "bonds_of_the_added_Ir": "O at 2.01, O at 2.04, O at 2.05, O at 2.08, O at 2.09, O at 2.21 Å", "other_minima": [{"uncorrected_energy_over_this_in_hse06_ev": 0.94, "unpaired_electrons": 2}], "unpaired_electrons_tried_in_either_method": [0, 2, 4], "starts": {"HSE06": 5, "r²SCAN": 12}, "largest_force_ev_per_angstrom": 0.024, "relaxed_positions_of_atoms_that_moved_over_0.15_angstrom": {"Ga2": [4.58, 2.8, 1.33], "Ga3": [8.13, 0.56, 5.01], "Ga11": [8.25, 3.56, 6.85], "Ga12": [8.87, 6.1, 2.47], "Ga15": [8.44, 8.89, 1.63], "In20": [1.65, 8.02, 6.88], "In27": [0.53, 8.81, 2.53], "In28": [7.79, 9.38, 9.02], "In29": [10.34, 1.08, 1.09], "O30": [9.87, 9.14, 9.08], "O31": [10.32, 5.55, 3.48], "O33": [7.08, 9.87, 10.94], "O36": [9.28, 3.26, 8.39], "O38": [9.55, 8.06, 3.1], "O42": [6.87, 3.45, 3.84], "O43": [8.08, 0.57, 8.53], "O48": [4.94, 9.37, 4.52], "O52": [8.76, 2.23, 5.67], "O54": [9.99, 9.89, 1.39], "O56": [8.45, 5.26, 6.24], "O57": [6.44, 0.5, 5.83], "O58": [7.05, 4.83, 10.04], "O62": [4.13, 3.76, 10.43], "O66": [7.51, 8.04, 5.38], "O68": [6.08, 9.17, 7.79], "O69": [6.04, 1.73, 1.37], "O71": [4.41, 1.41, 3.66], "O72": [1.68, 9.59, 5.49], "O74": [8.4, 7.3, 11.63], "O75": [7.69, 0.75, 3.26], "O77": [9.57, 10.55, 5.33], "O80": [11.04, 1.93, 2.94], "O82": [4.45, 10.03, 1.45], "O86": [8.95, 4.28, 1.63], "O88": [8.56, 1.95, 0.53], "O89": [0.14, 3.39, 0.69], "Zn94": [7.69, 2.6, 2.29], "Zn98": [9.5, 8.63, 4.99], "Zn102": [3.0, 9.26, 4.07], "Ir105": [8.87, 3.89, 10.46]}}]}